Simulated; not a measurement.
{"formula": "Fr2AmTe3O12", "space_group": "R-3m", "property": "electric field gradients and quadrupole couplings", "method": {"name": "r²SCAN", "program": "dft", "known_error": "In our tests on 74 crystals, none a known magnet or with a U, 83 quadrupole couplings lay typically 10% from the measured ones, but small ones can be far off, and in four salts with nearly degenerate d orbitals Fe's Mössbauer splittings were mostly 1.6 to 3 times too large."}, "notes": ["The gradients are for atoms at rest. Vzz is the tensor's principal value of largest size. A coupling is the size of eQVzz/h, for the isotope's tabulated quadrupole moment Q (Stone, IAEA, INDC(NDS)-0833, 2021). A site's number counts its element's sites in the structure's order.", "Spin–orbit coupling is left out, which can move the gradients at and beside Am and Te. In our tests it moved some heavy elements' by next to nothing, and Bi's in Bi₂Se₃ by over half.", "We haven't compared a gradient at Fr with measurement, so the known error doesn't cover it.", "The gradients are those of the magnetic state, whose order, uneven filling of the orbitals or slight distortion can give a site a gradient or an asymmetry that the structure's symmetry forbids. Where it makes a site's atoms differ, the largest is given. An NQR line leaves out the hyperfine field of that order, which would split it.", "The remaining notes are on the crystal's structure and ground state.", "Nearly all the compounds of Am and Fr from which the hull is built are copies of like elements' compounds, so a missing competing phase is likelier than usual.", "A partly filled 5f shell has several states in r²SCAN, and a calculation can end in one that is up to 0.1 eV per atom above the lowest, with another gap and another ranking of the magnetic orders. In our tests against measurement, r²SCAN bound trivalent americium too weakly, by about 0.8 eV for each Am atom, and tetravalent by 0.4. So it can make americium divalent where it really isn't.", "The ground state's moments on americium are the spins alone, without the orbital moments that spin–orbit coupling brings. In trivalent americium, the usual kind, the orbital moment cancels the spin, so americium may really have no moment.", "r²SCAN puts the filled 5f levels of americium too high and the empty ones too low, so the real gap may be much wider than r²SCAN's, as it was by 1.5 to 2 eV in our tests of three dioxides.", "With spin–orbit coupling a gap in r²SCAN is usually too narrow, so it needn't be nearer the real one than the gap without.", "r²SCAN can choose the wrong magnetic order, or give one to a crystal that really has none."], "caution": "The crystal's structure or ground state is in some doubt; see the notes after the results.", "values": {"sites": {"Fr": {"Vzz_1e21_V_per_m2": -6.42, "asymmetry": 0.0}, "Am": {"Vzz_1e21_V_per_m2": null}, "Te": {"Vzz_1e21_V_per_m2": -18.3, "asymmetry": 0.31}, "O1": {"Vzz_1e21_V_per_m2": 14.6, "asymmetry": 0.51, "Vzz_axis": "at right angles to c", "isotope": "17O", "quadrupole_coupling_size_MHz": 9.07, "highest_NQR_line_MHz": 2.6}, "O2": {"Vzz_1e21_V_per_m2": 12.7, "asymmetry": 0.23, "Vzz_axis": "towards a neighbouring Te", "isotope": "17O", "quadrupole_coupling_size_MHz": 7.87, "highest_NQR_line_MHz": 2.34}}}, "structure": {"cell": {"a": 7.289, "c": 19.225}, "sites": [["Fr", "6c", 0, 0, 0.3779], ["Am", "3a", 0, 0, 0], ["Te", "9d", 0.5, 0, 0.5], ["O", "18h", 0.1304, 0.8696, 0.1851], ["O", "18h", 0.1361, 0.8639, 0.9292]], "relaxed_in": "r²SCAN", "starting_structure": "a guess, made by putting other elements into another crystal's structure, with its cell estimated from like compounds, by learned potentials and a fit to DFT's volumes"}, "ground_state": {"method": "r²SCAN", "program": "dft", "energy_above_hull_meV_per_atom": 0, "magnetic_order": "antiferromagnetic"}, "notes_on_the_results": {"notes": ["In 10²¹ V/m², Vzz comes out as −43.8 (asymmetry 0.00) at Am. That isn't given as a value, since the f shell may be partly filled, and this calculation can't be relied on for which of its orbitals are filled.", "By Löwdin's projections, O1's p orbital along the axis of Vzz holds 1.44 electrons, and the two across it 1.83 each on average; O2's p orbital along the axis of Vzz holds 1.45 electrons, and the two across it 1.78 each on average. These counts move charge from anions to cations, so they compare only between sites with like neighbours, and to about 0.03 electron. In our tests such counts followed large changes of a gradient, but not always those of about 10%.", "The remaining notes are on the crystal's structure and ground state.", "The ground state's band edges weren't searched for again with spin–orbit coupling, so its gap with that may be too wide."]}, "run_times": {"this_property": ["r²SCAN single point with electric field gradients (36 atoms, 64 k-points, spin-polarised): 66 s on 16 vCPUs (Intel Xeon).", "r²SCAN single point (36 atoms, 64 k-points, spin-polarised): 89 s on 16 vCPUs (Intel Xeon).", "Together these used 41 vCPU-minutes."]}}